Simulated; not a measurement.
{"formula": "La2Rh2Sn", "space_group": "Immm", "property": "relaxed structure and formation energy", "method": {"name": "r²SCAN", "program": "dft", "known_error": "On alloys and other crystals with few anions or none in our tests, it missed measured formation enthalpies by 0.05 eV per atom and volumes by 1.5% on average. Its competing phases and elements may have used any of our builds. Put on one zero, their energies agreed within 0.13 meV per atom in nine of ten, but about one magnetic run in fifty ended in another state."}, "notes": ["A learned potential took the relaxation's first steps, and DFT finished it. No distortion of lower symmetry was looked for, except any that an order of spins or orbitals brings, so the crystal may be unstable against one.", "The values with spin–orbit coupling rest on a further run, with no atom moved. All the others leave it out.", "The hull is built from a list of measured and predicted phases of these elements, in the same method. Most of those were relaxed by a learned potential and then loosely by DFT, which in a few left the potential's cell as it was.", "In our tests the cohesive energies of 22 transition metals missed by 0.4 eV per atom on average, and a compound carries its elements' errors in proportion.", "The states at the Fermi level are averaged over about 0.1 eV.", "The formation energy is relative to double hcp La, fcc Rh and grey Sn.", "r²SCAN puts grey tin, the reference for Sn, about 0.1 eV per atom too far below white tin, the metal (against the real difference in Mehl et al., arXiv:2010.07168). So a metal's formation energy can be about 0.1 eV too high for each Sn atom, as our fit to measured intermetallics also finds, with a wide scatter. That changes its energy above the hull only where elemental Sn is a competing phase."], "values": {"formation_energy_eV_per_atom": -0.85, "energy_above_hull_meV_per_atom": 36, "cohesive_energy_eV_per_atom": 5.25, "band_gap_eV": 0.0, "states_at_fermi_level_per_eV_per_atom": 0.82, "unenhanced_sommerfeld_coefficient_mJ_per_K2_per_mol_of_atoms": 1.93, "density_g_per_cm3": 8.52, "volume_Å3_per_atom": 23.47, "magnetic_order": "none", "formation_energy_with_spin_orbit_eV_per_atom": -0.85, "band_gap_with_spin_orbit_eV": 0.0, "states_at_fermi_level_with_spin_orbit_per_eV_per_atom": 0.83, "dimensions_of_bonding": 3, "is_polar": false, "nearest_neighbours_Å": {"Rh–Sn": 2.77, "La–Rh": 3.01}, "neighbours": {"La": "6 Rh (2 at 3.01 and 4 at 3.20 Å), 4 Sn (2 at 3.42 and 2 at 3.47 Å) and 5 La (1 at 3.56 and 4 at 3.83 Å)", "Rh": "2 Sn at 2.77 Å, 2 Rh at 2.79 and 3.18 Å and 6 La (2 at 3.01 and 4 at 3.20 Å)", "Sn": "4 Rh at 2.77 Å and 8 La (4 at 3.42 and 4 at 3.47 Å) [distorted icosahedron]"}, "lowest_mixture_of_other_formulas": [{"formula": "LaRhSn", "space_group": "P-62m", "share_of_atoms": 0.6, "formation_energy_eV_per_atom": -0.937, "structure_is_from": "the Materials Project"}, {"formula": "LaRh", "space_group": "P6_3/mmc", "share_of_atoms": 0.4, "formation_energy_eV_per_atom": -0.812, "structure_is_from": "Alexandria"}], "energy_above_that_mixture_meV_per_atom": 36}, "structure": {"cell": {"a": 4.54, "b": 5.965, "c": 8.665}, "sites": [["La", "4i", 0, 0, 0.2946], ["Rh", "4g", 0, 0.2661, 0], ["Sn", "2b", 0, 0.5, 0.5]], "relaxed_in": "r²SCAN", "before_relaxation": {"source": "a calculated one from the Alexandria database", "space_group": "Immm", "cell": {"a": 4.552, "b": 5.995, "c": 8.683}, "sites": [["La", "4i", 0, 0, 0.2939], ["Rh", "4g", 0, 0.269, 0], ["Sn", "2b", 0, 0.5, 0.5]]}}, "notes_on_the_results": {"notes": ["Another structure of this formula, one from Alexandria in space group C2/c, lies 30 meV per atom below the crystal. That structure has a formation energy of −0.880 eV per atom and 23.5 Å³ per atom, and is listed with 10 atoms in its primitive cell. On its own mesh of k-points, that structure's gap is zero in r²SCAN.", "No lower state came from starting with parallel or opposed spins."]}, "run_times": {"relaxation_and_ground_state": ["The learned potential PET-MAD, first guess at the structure, which DFT may not use (5 atoms): 17 s on 4 vCPUs (AMD EPYC).", "r²SCAN single point, 12 runs: from 8 s (5 atoms, 256 k-points, light settings) to 33 s (10 atoms, 128 k-points, spin-polarised, light settings) on 4 vCPUs (Intel Xeon), summing to 3.9 min.", "r²SCAN single point, 4 runs (10 atoms, 128 k-points, spin-polarised, light settings): 5 to 8 s each on 16 vCPUs (AMD EPYC), summing to 25 s.", "r²SCAN relaxation (5 atoms, 432 k-points, 6 steps): 23 s on 4 vCPUs (Intel Xeon).", "r²SCAN single point with band energies (5 atoms, 576 k-points, bands at 300 k-points): 9 s on 16 vCPUs (AMD EPYC).", "r²SCAN single point with density of states (5 atoms, 256 k-points, 2,048-point k-mesh for the density of states): 14 s on 4 vCPUs (Intel Xeon).", "r²SCAN+SOC single point with density of states (5 atoms, 256 k-points, 2,048-point k-mesh for the density of states): 19 s on 16 vCPUs (AMD EPYC).", "Together these used 33 vCPU-minutes."]}}